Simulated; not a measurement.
{"material": "amorphous Nd₀.₇Y₀.₃O₁.₅ on 4H-SiC", "family": "amorphous insulators on GaN and silicon carbide", "design": {"channel": "4H-SiC", "host": "Nd", "guest": "Y", "share": 0.3, "nitrogen": 0}, "what": "one periodic stack of amorphous Nd₀.₇Y₀.₃O₁.₅ and 4H-SiC(0001), with two interfaces", "formula": "Nd25Y11C120H24O66Si120", "method": "Quenched from the melt with the learned potential PET-MAD, and partly relaxed in r²SCAN (our DFT code) with the channel's inner planes held. The barriers use this stack's line-up, HSE06 edges for the channel, and dielectric-dependent PBE0 edges for the vibrating glass. The channel is two mirrored halves, whose backs are capped with hydrogen and face each other across a gap.", "check_against_measurements": {"summary": "Barriers for holes were compared with 18 photoemission values from three groups, mostly of simple oxides on GaN. A change of insulator within one group's values was 0.63 eV off, against 1.03 eV for predicting no change, but among the metal oxides alone it was hardly better than predicting no change. Barriers for electrons failed the same check (1.6 eV off, no better than no change), and oxynitrides, the interface's own dipole and the other properties are unchecked.", "properties": {"barrier for holes": {"bar": "missed, with an error in a change of 0.63 eV, where 0.5 was allowed and predicting no change gives 1.03", "least_change_taken_as_resolved": "0.65 eV"}}, "failed": {"barrier for electrons": "an error in a change of 1.63 eV, against a bar of 0.50 and 1.60 for predicting no change"}}, "known_limit": "Against 12 measured cases on GaN and SiC, ten of this method's conduction edges were within about 0.8 eV, as often high as low. MgO's was about 3 eV too low, and that of an oxide of Al and Ti 1.5 eV too high. So a change in the barrier for electrons between insulators was no better than predicting none. Where our DFT code holds a lanthanide's 4f shell in the core, it uses pslibrary's PAW files with an added f projector. That projector was set by agreement with VASP, so a repeat in VASP isn't wholly independent.", "caveats": ["The learned potential treated Nd as La. DFT has Nd with its 4f shell in the core, so the edges leave out any 4f levels.", "By our own rule, a cell is partly crystallised if its cations' strongest Bragg peak is over half a perfect crystal's. Glassy ones have 0.15 to 0.4 of it, and some lie between.", "The hybrid's gaps of these glasses can miss those of real films by about 2 eV either way. Silica's is 9.9 eV against a measured 8.9 (Afanas'ev and Stesmans, 2000), and MgO's barriers on GaN are 2.3 eV for holes and 0.1 for electrons, against a measured 1.2 and 2.8 (Supardan and colleagues, 2019)."], "caution": "Some of these results are doubtful; see the notes after them.", "quench_ps": 13.8, "partly_crystallised": false, "strongest_bragg_peak_of_the_cations": 0.341, "barriers_ev": {"electrons": -0.021, "holes": 1.957}, "r2scan_gap_at_one_k_point_ev": 1.8, "largest_force_left_ev_angstrom": 0.112, "structure_from_learned_potential": {"lattice_angstrom": [[9.228, 5.328, 0.0], [-9.228, 5.328, 0.0], [0.0, 0.0, 46.232]], "sites_fractional": [["Si", 0.0009, 0.5107, 0.5926], ["Si", 0.1661, 0.8368, 0.5928], ["Si", 0.9965, 0.0004, 0.5946], ["Si", 0.1676, 0.3377, 0.5942], ["Si", 0.3359, 0.6706, 0.5933], ["Si", 0.3342, 0.1683, 0.5927], ["Si", 0.5021, 0.498, 0.5934], ["Si", 0.6665, 0.8326, 0.5947], ["Si", 0.5007, 0.0046, 0.5946], ["Si", 0.6725, 0.3374, 0.5917], ["Si", 0.8323, 0.6675, 0.5881], ["Si", 0.8335, 0.17, 0.5951], ["C", 0.1697, 0.6718, 0.579], ["C", 0.3335, 0.0017, 0.5792], ["C", 0.1645, 0.1678, 0.5803], ["C", 0.3354, 0.5018, 0.58], ["C", 0.5028, 0.8371, 0.5802], ["C", 0.5019, 0.3336, 0.5788], ["C", 0.6646, 0.6676, 0.5789], ["C", 0.8322, 0.0014, 0.5805], ["C", 0.6683, 0.1679, 0.5795], ["C", 0.8349, 0.5034, 0.5771], ["C", 0.0001, 0.8374, 0.5789], ["C", 0.0002, 0.3385, 0.5806], ["Si", 0.1676, 0.6676, 0.5384], ["Si", 0.3336, 0.0002, 0.5386], ["Si", 0.1658, 0.1667, 0.539], ["Si", 0.3334, 0.5001, 0.5389], ["Si", 0.5008, 0.8344, 0.5391], ["Si", 0.5, 0.3331, 0.5383], ["Si", 0.666, 0.6668, 0.5381], ["Si", 0.8329, 0.0004, 0.5392], ["Si", 0.6668, 0.1662, 0.5388], ["Si", 0.8336, 0.5003, 0.5372], ["Si", 0.0001, 0.8343, 0.538], ["Si", 0.9999, 0.334, 0.5392], ["C", 0.1667, 0.5, 0.5248], ["C", 0.3333, 0.8333, 0.5248], ["C", 0.1667, 1.0, 0.5248], ["C", 0.3333, 0.3333, 0.5248], ["C", 0.5, 0.6667, 0.5248], ["C", 0.5, 0.1667, 0.5248], ["C", 0.6667, 0.5, 0.5248], ["C", 0.8333, 0.8333, 0.5248], ["C", 0.6667, 1.0, 0.5248], ["C", 0.8333, 0.3333, 0.5248], ["C", 0.0, 0.6667, 0.5248], ["C", 0.0, 0.1667, 0.5248], ["Si", 0.1667, 0.5, 0.4838], ["Si", 0.3333, 0.8333, 0.4838], ["Si", 0.1667, 1.0, 0.4838], ["Si", 0.3333, 0.3333, 0.4838], ["Si", 0.5, 0.6667, 0.4838], ["Si", 0.5, 0.1667, 0.4838], ["Si", 0.6667, 0.5, 0.4838], ["Si", 0.8333, 0.8333, 0.4838], ["Si", 0.6667, 1.0, 0.4838], ["Si", 0.8333, 0.3333, 0.4838], ["Si", 0.0, 0.6667, 0.4838], ["Si", 0.0, 0.1667, 0.4838], ["C", 0.1667, 0.6667, 0.4702], ["C", 0.3333, 0.0, 0.4702], ["C", 0.1667, 0.1667, 0.4702], ["C", 0.3333, 0.5, 0.4702], ["C", 0.5, 0.8333, 0.4702], ["C", 0.5, 0.3333, 0.4702], ["C", 0.6667, 0.6667, 0.4702], ["C", 0.8333, 0.0, 0.4702], ["C", 0.6667, 0.1667, 0.4702], ["C", 0.8333, 0.5, 0.4702], ["C", 0.0, 0.8333, 0.4702], ["C", 0.0, 0.3333, 0.4702], ["Si", 0.1667, 0.6667, 0.4294], ["Si", 0.3333, 0.0, 0.4294], ["Si", 0.1667, 0.1667, 0.4294], ["Si", 0.3333, 0.5, 0.4294], ["Si", 0.5, 0.8333, 0.4294], ["Si", 0.5, 0.3333, 0.4294], ["Si", 0.6667, 0.6667, 0.4294], ["Si", 0.8333, 0.0, 0.4294], ["Si", 0.6667, 0.1667, 0.4294], ["Si", 0.8333, 0.5, 0.4294], ["Si", 0.0, 0.8333, 0.4294], ["Si", 0.0, 0.3333, 0.4294], ["C", 1.0, 0.5, 0.4159], ["C", 0.1667, 0.8333, 0.4159], ["C", 0.0, 0.0, 0.4159], ["C", 0.1667, 0.3333, 0.4159], ["C", 0.3333, 0.6667, 0.4159], ["C", 0.3333, 0.1667, 0.4159], ["C", 0.5, 0.5, 0.4159], ["C", 0.6667, 0.8333, 0.4159], ["C", 0.5, 1.0, 0.4159], ["C", 0.6667, 0.3333, 0.4159], ["C", 0.8333, 0.6667, 0.4159], ["C", 0.8333, 0.1667, 0.4159], ["Si", 1.0, 0.5, 0.3749], ["Si", 0.1667, 0.8333, 0.3749], ["Si", 0.0, 0.0, 0.3749], ["Si", 0.1667, 0.3333, 0.3749], ["Si", 0.3333, 0.6667, 0.3749], ["Si", 0.3333, 0.1667, 0.3749], ["Si", 0.5, 0.5, 0.3749], ["Si", 0.6667, 0.8333, 0.3749], ["Si", 0.5, 1.0, 0.3749], ["Si", 0.6667, 0.3333, 0.3749], ["Si", 0.8333, 0.6667, 0.3749], ["Si", 0.8333, 0.1667, 0.3749], ["C", 0.1667, 0.6667, 0.3613], ["C", 0.3333, 0.0, 0.3613], ["C", 0.1667, 0.1667, 0.3613], ["C", 0.3333, 0.5, 0.3613], ["C", 0.5, 0.8333, 0.3613], ["C", 0.5, 0.3333, 0.3613], ["C", 0.6667, 0.6667, 0.3613], ["C", 0.8333, 0.0, 0.3613], ["C", 0.6667, 0.1667, 0.3613], ["C", 0.8333, 0.5, 0.3613], ["C", 0.0, 0.8333, 0.3613], ["C", 0.0, 0.3333, 0.3613], ["H", 0.1667, 0.6667, 0.3381], ["H", 0.3333, 0.0, 0.3381], ["H", 0.1667, 0.1667, 0.3381], ["H", 0.3333, 0.5, 0.3381], ["H", 0.5, 0.8333, 0.3381], ["H", 0.5, 0.3333, 0.3381], ["H", 0.6667, 0.6667, 0.3381], ["H", 0.8333, 0.0, 0.3381], ["H", 0.6667, 0.1667, 0.3381], ["H", 0.8333, 0.5, 0.3381], ["H", 0.0, 0.8333, 0.3381], ["H", 0.0, 0.3333, 0.3381], ["Si", 0.0021, 0.4993, 0.9988], ["Si", 0.1644, 0.8321, 0.0005], ["Si", 0.9979, 0.9984, 0.0011], ["Si", 0.1659, 0.329, 0.9987], ["Si", 0.3337, 0.6703, 0.9992], ["Si", 0.3334, 0.166, 0.9976], ["Si", 0.4986, 0.5023, 0.9974], ["Si", 0.6656, 0.8369, 0.9993], ["Si", 0.5015, 0.0009, 0.0006], ["Si", 0.6719, 0.3348, 0.9991], ["Si", 0.8306, 0.669, 0.9995], ["Si", 0.8341, 0.1665, 0.0039], ["C", 0.1663, 0.6661, 0.0137], ["C", 0.3334, 0.0009, 0.0131], ["C", 0.168, 0.1655, 0.0134], ["C", 0.3321, 0.4999, 0.0123], ["C", 0.4998, 0.8343, 0.014], ["C", 0.5015, 0.3349, 0.0115], ["C", 0.6636, 0.6677, 0.0127], ["C", 0.8319, 0.999, 0.0148], ["C", 0.6671, 0.1681, 0.0144], ["C", 0.8355, 0.5023, 0.0129], ["C", 0.998, 0.832, 0.0142], ["C", 0.0021, 0.3338, 0.0136], ["Si", 0.1665, 0.6664, 0.0542], ["Si", 0.3332, 0.0004, 0.0541], ["Si", 0.1676, 0.1667, 0.0541], ["Si", 0.3334, 0.5, 0.0536], ["Si", 0.4997, 0.8331, 0.0544], ["Si", 0.5001, 0.3339, 0.0533], ["Si", 0.6656, 0.6665, 0.0538], ["Si", 0.8328, 0.9997, 0.0551], ["Si", 0.6668, 0.1671, 0.055], ["Si", 0.8338, 0.5007, 0.0539], ["Si", 0.9996, 0.8328, 0.0546], ["Si", 0.0007, 0.3337, 0.0545], ["C", 0.1667, 0.5, 0.068], ["C", 0.3333, 0.8333, 0.068], ["C", 0.1667, 1.0, 0.068], ["C", 0.3333, 0.3333, 0.068], ["C", 0.5, 0.6667, 0.068], ["C", 0.5, 0.1667, 0.068], ["C", 0.6667, 0.5, 0.068], ["C", 0.8333, 0.8333, 0.068], ["C", 0.6667, 1.0, 0.068], ["C", 0.8333, 0.3333, 0.068], ["C", 0.0, 0.6667, 0.068], ["C", 0.0, 0.1667, 0.068], ["Si", 0.1667, 0.5, 0.1089], ["Si", 0.3333, 0.8333, 0.1089], ["Si", 0.1667, 1.0, 0.1089], ["Si", 0.3333, 0.3333, 0.1089], ["Si", 0.5, 0.6667, 0.1089], ["Si", 0.5, 0.1667, 0.1089], ["Si", 0.6667, 0.5, 0.1089], ["Si", 0.8333, 0.8333, 0.1089], ["Si", 0.6667, 1.0, 0.1089], ["Si", 0.8333, 0.3333, 0.1089], ["Si", 0.0, 0.6667, 0.1089], ["Si", 0.0, 0.1667, 0.1089], ["C", 0.1667, 0.6667, 0.1226], ["C", 0.3333, 0.0, 0.1226], ["C", 0.1667, 0.1667, 0.1226], ["C", 0.3333, 0.5, 0.1226], ["C", 0.5, 0.8333, 0.1226], ["C", 0.5, 0.3333, 0.1226], ["C", 0.6667, 0.6667, 0.1226], ["C", 0.8333, 0.0, 0.1226], ["C", 0.6667, 0.1667, 0.1226], ["C", 0.8333, 0.5, 0.1226], ["C", 0.0, 0.8333, 0.1226], ["C", 0.0, 0.3333, 0.1226], ["Si", 0.1667, 0.6667, 0.1634], ["Si", 0.3333, 0.0, 0.1634], ["Si", 0.1667, 0.1667, 0.1634], ["Si", 0.3333, 0.5, 0.1634], ["Si", 0.5, 0.8333, 0.1634], ["Si", 0.5, 0.3333, 0.1634], ["Si", 0.6667, 0.6667, 0.1634], ["Si", 0.8333, 0.0, 0.1634], ["Si", 0.6667, 0.1667, 0.1634], ["Si", 0.8333, 0.5, 0.1634], ["Si", 0.0, 0.8333, 0.1634], ["Si", 0.0, 0.3333, 0.1634], ["C", 1.0, 0.5, 0.1769], ["C", 0.1667, 0.8333, 0.1769], ["C", 0.0, 0.0, 0.1769], ["C", 0.1667, 0.3333, 0.1769], ["C", 0.3333, 0.6667, 0.1769], ["C", 0.3333, 0.1667, 0.1769], ["C", 0.5, 0.5, 0.1769], ["C", 0.6667, 0.8333, 0.1769], ["C", 0.5, 1.0, 0.1769], ["C", 0.6667, 0.3333, 0.1769], ["C", 0.8333, 0.6667, 0.1769], ["C", 0.8333, 0.1667, 0.1769], ["Si", 1.0, 0.5, 0.2178], ["Si", 0.1667, 0.8333, 0.2178], ["Si", 0.0, 0.0, 0.2178], ["Si", 0.1667, 0.3333, 0.2178], ["Si", 0.3333, 0.6667, 0.2178], ["Si", 0.3333, 0.1667, 0.2178], ["Si", 0.5, 0.5, 0.2178], ["Si", 0.6667, 0.8333, 0.2178], ["Si", 0.5, 1.0, 0.2178], ["Si", 0.6667, 0.3333, 0.2178], ["Si", 0.8333, 0.6667, 0.2178], ["Si", 0.8333, 0.1667, 0.2178], ["C", 0.1667, 0.6667, 0.2315], ["C", 0.3333, 0.0, 0.2315], ["C", 0.1667, 0.1667, 0.2315], ["C", 0.3333, 0.5, 0.2315], ["C", 0.5, 0.8333, 0.2315], ["C", 0.5, 0.3333, 0.2315], ["C", 0.6667, 0.6667, 0.2315], ["C", 0.8333, 0.0, 0.2315], ["C", 0.6667, 0.1667, 0.2315], ["C", 0.8333, 0.5, 0.2315], ["C", 0.0, 0.8333, 0.2315], ["C", 0.0, 0.3333, 0.2315], ["H", 0.1667, 0.6667, 0.2546], ["H", 0.3333, 0.0, 0.2546], ["H", 0.1667, 0.1667, 0.2546], ["H", 0.3333, 0.5, 0.2546], ["H", 0.5, 0.8333, 0.2546], ["H", 0.5, 0.3333, 0.2546], ["H", 0.6667, 0.6667, 0.2546], ["H", 0.8333, 0.0, 0.2546], ["H", 0.6667, 0.1667, 0.2546], ["H", 0.8333, 0.5, 0.2546], ["H", 0.0, 0.8333, 0.2546], ["H", 0.0, 0.3333, 0.2546], ["Y", 0.7527, 0.4565, 0.7259], ["O", 0.5767, 0.8977, 0.6878], ["O", 0.1968, 0.4793, 0.8505], ["Nd", 0.1131, 0.0866, 0.9288], ["Nd", 0.9011, 0.7112, 0.6561], ["Nd", 0.3128, 0.8427, 0.6608], ["Y", 0.9283, 0.6771, 0.7852], ["O", 0.3355, 0.1726, 0.6278], ["O", 0.7218, 0.5796, 0.8123], ["O", 0.5216, 0.4171, 0.7532], ["O", 0.5393, 0.3311, 0.8569], ["O", 0.5623, 0.7379, 0.7593], ["O", 0.4939, 0.5064, 0.9614], ["O", 0.7494, 0.542, 0.9081], ["O", 0.7752, 0.0597, 0.74], ["O", 0.5195, 0.1259, 0.9104], ["Nd", 0.5402, 0.2971, 0.6605], ["Nd", 0.764, 0.1041, 0.7933], ["O", 0.0065, 0.4944, 0.9638], ["O", 0.3371, 0.681, 0.9641], ["O", 0.9967, 0.1859, 0.6823], ["Nd", 0.7223, 0.0774, 0.9346], ["O", 0.8232, 0.6731, 0.9643], ["Nd", 0.0961, 0.1054, 0.7979], ["O", 0.0098, 0.274, 0.7771], ["Nd", 0.1069, 0.8542, 0.859], ["Y", 0.7882, 0.9908, 0.6628], ["O", 0.7509, 0.2783, 0.8242], ["Nd", 0.0168, 0.3988, 0.6611], ["O", 0.6986, 0.3551, 0.626], ["Y", 0.0051, 0.2354, 0.7302], ["O", 0.3461, 0.8968, 0.8498], ["O", 0.5337, 0.073, 0.7797], ["O", 0.9395, 0.4072, 0.7131], ["Nd", 0.3247, 0.8519, 0.7959], ["O", 0.0773, 0.7345, 0.6883], ["Y", 0.7667, 0.8456, 0.738], ["O", 0.8511, 0.9134, 0.7848], ["O", 0.5478, 0.8677, 0.9064], ["Nd", 0.3769, 0.5112, 0.7739], ["O", 0.4129, 0.6907, 0.8142], ["O", 0.8647, 0.9774, 0.9128], ["Nd", 0.6598, 0.7609, 0.8141], ["O", 0.2086, 0.6243, 0.9066], ["Y", 0.0992, 0.9065, 0.7181], ["Nd", 0.0114, 0.4282, 0.813], ["Nd", 0.4556, 0.6066, 0.6645], ["O", 0.7212, 0.5255, 0.6827], ["O", 0.5624, 0.2409, 0.7127], ["Nd", 0.3447, 0.8827, 0.9302], ["O", 0.6697, 0.818, 0.6301], ["O", 0.514, 0.0083, 0.9658], ["O", 0.4934, 0.0085, 0.6295], ["O", 0.2393, 0.4234, 0.7341], ["Nd", 0.5415, 0.3341, 0.93], ["O", 0.8789, 0.8749, 0.6917], ["O", 0.1289, 0.8766, 0.9086], ["O", 0.3332, 0.1656, 0.962], ["O", 0.8376, 0.1707, 0.6305], ["Y", 0.7464, 0.5457, 0.8604], ["O", 0.1582, 0.3089, 0.9028], ["Y", 0.8742, 0.0268, 0.866], ["O", 0.1224, 0.6311, 0.7813], ["Nd", 0.6831, 0.7327, 0.9239], ["Nd", 0.3971, 0.7117, 0.8676], ["O", 0.2823, 0.8687, 0.7379], ["O", 0.158, 0.8277, 0.9655], ["Y", 0.1702, 0.1641, 0.6576], ["Nd", 0.9773, 0.647, 0.934], ["O", 0.4576, 0.5483, 0.8973], ["O", 0.3656, 0.3631, 0.6806], ["O", 0.3392, 0.6757, 0.6284], ["Nd", 0.1577, 0.612, 0.7267], ["Nd", 0.5864, 0.33, 0.797], ["O", 0.9947, 0.5361, 0.6271], ["O", 0.117, 0.8824, 0.8051], ["O", 0.6697, 0.8536, 0.9644], ["O", 0.9647, 0.5767, 0.8549], ["O", 0.1194, 0.0756, 0.8589], ["Y", 0.2961, 0.5015, 0.9347], ["O", 0.1622, 0.3188, 0.9637], ["O", 0.8921, 0.719, 0.742], ["O", 0.1513, 0.8362, 0.6278], ["Nd", 0.0224, 0.4105, 0.8845], ["O", 0.9875, 0.9897, 0.6303], ["O", 0.6722, 0.962, 0.8384], ["Y", 0.3512, 0.2688, 0.7222], ["O", 0.8102, 0.443, 0.772], ["O", 0.2616, 0.0701, 0.6897], ["Nd", 0.5386, 0.0206, 0.727], ["O", 0.2501, 0.6045, 0.6827], ["O", 0.3311, 0.314, 0.8069], ["Nd", 0.3017, 0.3266, 0.8592], ["O", 0.9749, 0.1928, 0.8313], ["O", 0.7994, 0.7803, 0.8597], ["O", 0.6848, 0.3277, 0.964], ["O", 0.8063, 0.1863, 0.8881], ["O", 0.1683, 0.3405, 0.6298], ["Nd", 0.5872, 0.1225, 0.8626], ["O", 0.1288, 0.1084, 0.7428], ["O", 0.5151, 0.4967, 0.6283], ["O", 0.9817, 0.9925, 0.9668]]}, "structure_after_r2scan": {"lattice_angstrom": [[9.228, 5.328, 0.0], [-9.228, 5.328, 0.0], [0.0, 0.0, 46.232]], "sites_fractional": [["Si", 0.001, 0.5066, 0.5936], ["Si", 0.166, 0.833, 0.5936], ["Si", 0.9947, 0.9977, 0.5947], ["Si", 0.1666, 0.3343, 0.5947], ["Si", 0.3355, 0.6676, 0.5933], ["Si", 0.3336, 0.1658, 0.5929], ["Si", 0.5004, 0.4937, 0.5935], ["Si", 0.6652, 0.8306, 0.5946], ["Si", 0.4984, 0.001, 0.5953], ["Si", 0.6691, 0.3333, 0.5922], ["Si", 0.8309, 0.6648, 0.5833], ["Si", 0.8319, 0.1668, 0.5957], ["C", 0.1685, 0.6685, 0.5795], ["C", 0.3317, 0.9987, 0.5796], ["C", 0.1636, 0.1649, 0.5806], ["C", 0.3344, 0.499, 0.5803], ["C", 0.5016, 0.8346, 0.5804], ["C", 0.5006, 0.3311, 0.5788], ["C", 0.6636, 0.6647, 0.5791], ["C", 0.831, 0.999, 0.5807], ["C", 0.6667, 0.1651, 0.5801], ["C", 0.8343, 0.5002, 0.5777], ["C", 0.999, 0.8339, 0.5795], ["C", 0.9992, 0.3354, 0.5811], ["Si", 0.1678, 0.667, 0.5387], ["Si", 0.3337, 0.9995, 0.5389], ["Si", 0.1656, 0.1665, 0.5392], ["Si", 0.333, 0.4991, 0.5391], ["Si", 0.5007, 0.8345, 0.5392], ["Si", 0.4994, 0.3321, 0.5384], ["Si", 0.665, 0.6663, 0.5375], ["Si", 0.8326, 0.0006, 0.5393], ["Si", 0.6661, 0.1653, 0.5392], ["Si", 0.8336, 0.4991, 0.537], ["Si", 0.0008, 0.8344, 0.5376], ["Si", 0.0, 0.3336, 0.5395], ["C", 0.1667, 0.5, 0.5248], ["C", 0.3333, 0.8333, 0.5248], ["C", 0.1667, 1.0, 0.5248], ["C", 0.3333, 0.3333, 0.5248], ["C", 0.5, 0.6667, 0.5248], ["C", 0.5, 0.1667, 0.5248], ["C", 0.6667, 0.5, 0.5248], ["C", 0.8333, 0.8333, 0.5248], ["C", 0.6667, 1.0, 0.5248], ["C", 0.8333, 0.3333, 0.5248], ["C", 0.0, 0.6667, 0.5248], ["C", 0.0, 0.1667, 0.5248], ["Si", 0.1667, 0.5, 0.4838], ["Si", 0.3333, 0.8333, 0.4838], ["Si", 0.1667, 1.0, 0.4838], ["Si", 0.3333, 0.3333, 0.4838], ["Si", 0.5, 0.6667, 0.4838], ["Si", 0.5, 0.1667, 0.4838], ["Si", 0.6667, 0.5, 0.4838], ["Si", 0.8333, 0.8333, 0.4838], ["Si", 0.6667, 1.0, 0.4838], ["Si", 0.8333, 0.3333, 0.4838], ["Si", 0.0, 0.6667, 0.4838], ["Si", 0.0, 0.1667, 0.4838], ["C", 0.1667, 0.6667, 0.4702], ["C", 0.3333, 0.0, 0.4702], ["C", 0.1667, 0.1667, 0.4702], ["C", 0.3333, 0.5, 0.4702], ["C", 0.5, 0.8333, 0.4702], ["C", 0.5, 0.3333, 0.4702], ["C", 0.6667, 0.6667, 0.4702], ["C", 0.8333, 0.0, 0.4702], ["C", 0.6667, 0.1667, 0.4702], ["C", 0.8333, 0.5, 0.4702], ["C", 0.0, 0.8333, 0.4702], ["C", 0.0, 0.3333, 0.4702], ["Si", 0.1667, 0.6667, 0.4294], ["Si", 0.3333, 0.0, 0.4294], ["Si", 0.1667, 0.1667, 0.4294], ["Si", 0.3333, 0.5, 0.4294], ["Si", 0.5, 0.8333, 0.4294], ["Si", 0.5, 0.3333, 0.4294], ["Si", 0.6667, 0.6667, 0.4294], ["Si", 0.8333, 0.0, 0.4294], ["Si", 0.6667, 0.1667, 0.4294], ["Si", 0.8333, 0.5, 0.4294], ["Si", 0.0, 0.8333, 0.4294], ["Si", 0.0, 0.3333, 0.4294], ["C", 1.0, 0.5, 0.4159], ["C", 0.1667, 0.8333, 0.4159], ["C", 0.0, 0.0, 0.4159], ["C", 0.1667, 0.3333, 0.4159], ["C", 0.3333, 0.6667, 0.4159], ["C", 0.3333, 0.1667, 0.4159], ["C", 0.5, 0.5, 0.4159], ["C", 0.6667, 0.8333, 0.4159], ["C", 0.5, 1.0, 0.4159], ["C", 0.6667, 0.3333, 0.4159], ["C", 0.8333, 0.6667, 0.4159], ["C", 0.8333, 0.1667, 0.4159], ["Si", 1.0, 0.5, 0.3749], ["Si", 0.1667, 0.8333, 0.3749], ["Si", 0.0, 0.0, 0.3749], ["Si", 0.1667, 0.3333, 0.3749], ["Si", 0.3333, 0.6667, 0.3749], ["Si", 0.3333, 0.1667, 0.3749], ["Si", 0.5, 0.5, 0.3749], ["Si", 0.6667, 0.8333, 0.3749], ["Si", 0.5, 1.0, 0.3749], ["Si", 0.6667, 0.3333, 0.3749], ["Si", 0.8333, 0.6667, 0.3749], ["Si", 0.8333, 0.1667, 0.3749], ["C", 0.1667, 0.6667, 0.3613], ["C", 0.3333, 0.0, 0.3613], ["C", 0.1667, 0.1667, 0.3613], ["C", 0.3333, 0.5, 0.3613], ["C", 0.5, 0.8333, 0.3613], ["C", 0.5, 0.3333, 0.3613], ["C", 0.6667, 0.6667, 0.3613], ["C", 0.8333, 0.0, 0.3613], ["C", 0.6667, 0.1667, 0.3613], ["C", 0.8333, 0.5, 0.3613], ["C", 0.0, 0.8333, 0.3613], ["C", 0.0, 0.3333, 0.3613], ["H", 0.1667, 0.6667, 0.3381], ["H", 0.3333, 0.0, 0.3381], ["H", 0.1667, 0.1667, 0.3381], ["H", 0.3333, 0.5, 0.3381], ["H", 0.5, 0.8333, 0.3381], ["H", 0.5, 0.3333, 0.3381], ["H", 0.6667, 0.6667, 0.3381], ["H", 0.8333, 0.0, 0.3381], ["H", 0.6667, 0.1667, 0.3381], ["H", 0.8333, 0.5, 0.3381], ["H", 0.0, 0.8333, 0.3381], ["H", 0.0, 0.3333, 0.3381], ["Si", 0.001, 0.4996, 0.9988], ["Si", 0.1648, 0.8308, 0.9995], ["Si", 0.9995, 0.9999, 0.0007], ["Si", 0.1666, 0.3282, 0.9987], ["Si", 0.333, 0.667, 0.9986], ["Si", 0.333, 0.1646, 0.9968], ["Si", 0.4999, 0.4998, 0.997], ["Si", 0.6639, 0.8324, 0.9989], ["Si", 0.5002, 0.9966, 0.9995], ["Si", 0.672, 0.3346, 0.999], ["Si", 0.8321, 0.6687, 0.9989], ["Si", 0.8342, 0.1662, 0.0088], ["C", 0.1666, 0.6652, 0.0132], ["C", 0.3339, 0.9997, 0.0122], ["C", 0.1687, 0.1653, 0.0132], ["C", 0.3331, 0.4985, 0.0119], ["C", 0.4993, 0.8317, 0.0135], ["C", 0.5012, 0.3328, 0.0111], ["C", 0.6647, 0.666, 0.0124], ["C", 0.8311, 0.9976, 0.0143], ["C", 0.6661, 0.1659, 0.0138], ["C", 0.835, 0.5016, 0.0128], ["C", 0.9991, 0.8327, 0.0135], ["C", 0.002, 0.3334, 0.0134], ["Si", 0.1666, 0.6666, 0.0539], ["Si", 0.3329, 0.9997, 0.0536], ["Si", 0.1683, 0.1665, 0.0539], ["Si", 0.3339, 0.4998, 0.0534], ["Si", 0.499, 0.8321, 0.0541], ["Si", 0.4999, 0.3337, 0.0532], ["Si", 0.6654, 0.6658, 0.0536], ["Si", 0.8325, 0.9987, 0.0555], ["Si", 0.6657, 0.1664, 0.0553], ["Si", 0.8338, 0.5012, 0.0538], ["Si", 0.0002, 0.8329, 0.0541], ["Si", 0.0014, 0.3343, 0.0551], ["C", 0.1667, 0.5, 0.068], ["C", 0.3333, 0.8333, 0.068], ["C", 0.1667, 1.0, 0.068], ["C", 0.3333, 0.3333, 0.068], ["C", 0.5, 0.6667, 0.068], ["C", 0.5, 0.1667, 0.068], ["C", 0.6667, 0.5, 0.068], ["C", 0.8333, 0.8333, 0.068], ["C", 0.6667, 1.0, 0.068], ["C", 0.8333, 0.3333, 0.068], ["C", 0.0, 0.6667, 0.068], ["C", 0.0, 0.1667, 0.068], ["Si", 0.1667, 0.5, 0.1089], ["Si", 0.3333, 0.8333, 0.1089], ["Si", 0.1667, 1.0, 0.1089], ["Si", 0.3333, 0.3333, 0.1089], ["Si", 0.5, 0.6667, 0.1089], ["Si", 0.5, 0.1667, 0.1089], ["Si", 0.6667, 0.5, 0.1089], ["Si", 0.8333, 0.8333, 0.1089], ["Si", 0.6667, 1.0, 0.1089], ["Si", 0.8333, 0.3333, 0.1089], ["Si", 0.0, 0.6667, 0.1089], ["Si", 0.0, 0.1667, 0.1089], ["C", 0.1667, 0.6667, 0.1226], ["C", 0.3333, 0.0, 0.1226], ["C", 0.1667, 0.1667, 0.1226], ["C", 0.3333, 0.5, 0.1226], ["C", 0.5, 0.8333, 0.1226], ["C", 0.5, 0.3333, 0.1226], ["C", 0.6667, 0.6667, 0.1226], ["C", 0.8333, 0.0, 0.1226], ["C", 0.6667, 0.1667, 0.1226], ["C", 0.8333, 0.5, 0.1226], ["C", 0.0, 0.8333, 0.1226], ["C", 0.0, 0.3333, 0.1226], ["Si", 0.1667, 0.6667, 0.1634], ["Si", 0.3333, 0.0, 0.1634], ["Si", 0.1667, 0.1667, 0.1634], ["Si", 0.3333, 0.5, 0.1634], ["Si", 0.5, 0.8333, 0.1634], ["Si", 0.5, 0.3333, 0.1634], ["Si", 0.6667, 0.6667, 0.1634], ["Si", 0.8333, 0.0, 0.1634], ["Si", 0.6667, 0.1667, 0.1634], ["Si", 0.8333, 0.5, 0.1634], ["Si", 0.0, 0.8333, 0.1634], ["Si", 0.0, 0.3333, 0.1634], ["C", 1.0, 0.5, 0.1769], ["C", 0.1667, 0.8333, 0.1769], ["C", 0.0, 0.0, 0.1769], ["C", 0.1667, 0.3333, 0.1769], ["C", 0.3333, 0.6667, 0.1769], ["C", 0.3333, 0.1667, 0.1769], ["C", 0.5, 0.5, 0.1769], ["C", 0.6667, 0.8333, 0.1769], ["C", 0.5, 1.0, 0.1769], ["C", 0.6667, 0.3333, 0.1769], ["C", 0.8333, 0.6667, 0.1769], ["C", 0.8333, 0.1667, 0.1769], ["Si", 1.0, 0.5, 0.2178], ["Si", 0.1667, 0.8333, 0.2178], ["Si", 0.0, 0.0, 0.2178], ["Si", 0.1667, 0.3333, 0.2178], ["Si", 0.3333, 0.6667, 0.2178], ["Si", 0.3333, 0.1667, 0.2178], ["Si", 0.5, 0.5, 0.2178], ["Si", 0.6667, 0.8333, 0.2178], ["Si", 0.5, 1.0, 0.2178], ["Si", 0.6667, 0.3333, 0.2178], ["Si", 0.8333, 0.6667, 0.2178], ["Si", 0.8333, 0.1667, 0.2178], ["C", 0.1667, 0.6667, 0.2315], ["C", 0.3333, 0.0, 0.2315], ["C", 0.1667, 0.1667, 0.2315], ["C", 0.3333, 0.5, 0.2315], ["C", 0.5, 0.8333, 0.2315], ["C", 0.5, 0.3333, 0.2315], ["C", 0.6667, 0.6667, 0.2315], ["C", 0.8333, 0.0, 0.2315], ["C", 0.6667, 0.1667, 0.2315], ["C", 0.8333, 0.5, 0.2315], ["C", 0.0, 0.8333, 0.2315], ["C", 0.0, 0.3333, 0.2315], ["H", 0.1667, 0.6667, 0.2546], ["H", 0.3333, 0.0, 0.2546], ["H", 0.1667, 0.1667, 0.2546], ["H", 0.3333, 0.5, 0.2546], ["H", 0.5, 0.8333, 0.2546], ["H", 0.5, 0.3333, 0.2546], ["H", 0.6667, 0.6667, 0.2546], ["H", 0.8333, 0.0, 0.2546], ["H", 0.6667, 0.1667, 0.2546], ["H", 0.8333, 0.5, 0.2546], ["H", 0.0, 0.8333, 0.2546], ["H", 0.0, 0.3333, 0.2546], ["Y", 0.7507, 0.431, 0.7258], ["O", 0.5579, 0.8702, 0.6867], ["O", 0.196, 0.4501, 0.8494], ["Nd", 0.1087, 0.0609, 0.9281], ["Nd", 0.9065, 0.6973, 0.6587], ["Nd", 0.3099, 0.8252, 0.6606], ["Y", 0.9307, 0.6472, 0.7858], ["O", 0.3377, 0.1723, 0.628], ["O", 0.7159, 0.5477, 0.8121], ["O", 0.5159, 0.3801, 0.754], ["O", 0.5397, 0.3011, 0.8558], ["O", 0.5808, 0.6975, 0.7621], ["O", 0.4985, 0.5011, 0.9605], ["O", 0.7484, 0.5276, 0.9084], ["O", 0.7675, 0.0326, 0.7394], ["O", 0.5215, 0.1029, 0.9097], ["Nd", 0.5368, 0.2901, 0.6607], ["Nd", 0.7608, 0.0738, 0.7932], ["O", 0.0032, 0.4918, 0.9639], ["O", 0.3362, 0.672, 0.9632], ["O", 0.9955, 0.1702, 0.6827], ["Nd", 0.7082, 0.0386, 0.9311], ["O", 0.8276, 0.672, 0.9634], ["Nd", 0.0955, 0.0823, 0.7983], ["O", 0.9966, 0.2428, 0.7772], ["Nd", 0.1073, 0.8328, 0.8575], ["Y", 0.7859, 0.9767, 0.6629], ["O", 0.7492, 0.2483, 0.8234], ["Nd", 0.0177, 0.3849, 0.6614], ["O", 0.6952, 0.3531, 0.6263], ["Y", 1.0, 0.2154, 0.7306], ["O", 0.3462, 0.871, 0.8487], ["O", 0.5294, 0.0433, 0.7795], ["O", 0.9414, 0.3899, 0.7126], ["Nd", 0.3231, 0.8252, 0.7962], ["O", 0.079, 0.7191, 0.6889], ["Y", 0.7745, 0.8244, 0.7389], ["O", 0.8534, 0.9002, 0.7854], ["O", 0.5393, 0.8399, 0.9063], ["Nd", 0.3813, 0.4843, 0.7756], ["O", 0.4195, 0.6637, 0.8141], ["O", 0.8605, 0.941, 0.9114], ["Nd", 0.6678, 0.7371, 0.8133], ["O", 0.2044, 0.6028, 0.906], ["Y", 0.1102, 0.8887, 0.7199], ["Nd", 0.0057, 0.396, 0.8129], ["Nd", 0.4515, 0.597, 0.6636], ["O", 0.7238, 0.5089, 0.6832], ["O", 0.5652, 0.2177, 0.7101], ["Nd", 0.3424, 0.8616, 0.93], ["O", 0.667, 0.8107, 0.6299], ["O", 0.515, 0.001, 0.9646], ["O", 0.4878, 0.0014, 0.6304], ["O", 0.2358, 0.4094, 0.7362], ["Nd", 0.5416, 0.3105, 0.9299], ["O", 0.874, 0.8536, 0.6912], ["O", 0.1339, 0.8613, 0.9075], ["O", 0.3314, 0.1649, 0.9608], ["O", 0.8375, 0.1644, 0.6313], ["Y", 0.7496, 0.5212, 0.8599], ["O", 0.1644, 0.2815, 0.9027], ["Y", 0.8768, 0.9996, 0.8646], ["O", 0.1245, 0.6022, 0.7815], ["Nd", 0.676, 0.7045, 0.9254], ["Nd", 0.3914, 0.684, 0.8658], ["O", 0.2878, 0.8442, 0.7375], ["O", 0.1587, 0.8239, 0.9643], ["Y", 0.1687, 0.152, 0.6577], ["Nd", 0.9761, 0.638, 0.9337], ["O", 0.4597, 0.5298, 0.8952], ["O", 0.3682, 0.3551, 0.6811], ["O", 0.3393, 0.6708, 0.6287], ["Nd", 0.1585, 0.588, 0.7267], ["Nd", 0.5865, 0.3031, 0.7972], ["O", 0.9924, 0.5266, 0.6283], ["O", 0.1211, 0.859, 0.8045], ["O", 0.6701, 0.8439, 0.9639], ["O", 0.9662, 0.5501, 0.8543], ["O", 0.1277, 0.0565, 0.8563], ["Y", 0.2985, 0.4873, 0.9343], ["O", 0.1601, 0.3198, 0.9638], ["O", 0.903, 0.7014, 0.7429], ["O", 0.1484, 0.8294, 0.6286], ["Nd", 0.0307, 0.3855, 0.8841], ["O", 0.9844, 0.9828, 0.6304], ["O", 0.6701, 0.9304, 0.839], ["Y", 0.3474, 0.252, 0.7221], ["O", 0.8095, 0.417, 0.7718], ["O", 0.2604, 0.0552, 0.6897], ["Nd", 0.5385, 0.0029, 0.7268], ["O", 0.2416, 0.5799, 0.6818], ["O", 0.3304, 0.2893, 0.8073], ["Nd", 0.3068, 0.3019, 0.8584], ["O", 0.9709, 0.1631, 0.8299], ["O", 0.829, 0.7637, 0.8554], ["O", 0.6847, 0.324, 0.9641], ["O", 0.8095, 0.1631, 0.8872], ["O", 0.1665, 0.3334, 0.6304], ["Nd", 0.5895, 0.0959, 0.8618], ["O", 0.1282, 0.0888, 0.7435], ["O", 0.5152, 0.4921, 0.6284], ["O", 0.98, 0.0009, 0.9665]]}, "definitions": "The barrier for holes is the channel's valence edge less the insulator's, and that for electrons is the insulator's conduction edge less the channel's. By our own rule, the glass's valence edge passes over one filled level for every 20 anions, which in oxides usually puts it 0.2 to 0.7 eV under the highest, and with nitrogen can put it further. Its conduction edge passes over up to as many empty levels that are spread over fewer than ten atoms.", "notes_on_the_results": {"caveats": ["Half or more of this design's stacks partly crystallised, so its mean barriers aren't those of a wholly amorphous insulator."]}, "run_times": ["r²SCAN and HSE06 on the channel's crystal in our DFT code (8 atoms): 8 s on 16 vCPUs (Intel Xeon).", "melt, quench and vibrations of the glass with PET-MAD, 6 runs (100 atoms): 1,674 to 1,857 s each on 4 vCPUs (AMD EPYC).", "r²SCAN relaxation of the glass in our DFT code, 6 runs (100 atoms): 216 to 1,035 s each on 16 vCPUs (Intel Xeon).", "levels of the glass in our DFT code, once with HSE06 and twice with dielectric-dependent PBE0, 6 runs (100 atoms): 353 to 1,358 s each on 16 vCPUs (Intel Xeon).", "melt and quench of the insulator on the channel with PET-MAD, 10 runs (270 atoms): 1,074 to 1,555 s each on 16 vCPUs (AMD EPYC).", "r²SCAN relaxation of the stack in our DFT code, 10 runs (366 atoms): 333 to 855 s each on 16 vCPUs (Intel Xeon)."]}